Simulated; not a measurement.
{"step": "CH3CH2I* → CH2CH2I* + H*", "covered_by": "CO*, 10 in the cell, or 9.8 a nm²", "face": "Ru(0001)", "about": "Part of a network of reactions for the thermal atomic layer deposition of Ru on itself. The slab was cut from the crystal at rev-vdW-DF2's lattice (a = 2.711, c = 4.276 Å), and is 6.4 Å thick, with its lowest 50% of atoms held. In rev-vdW-DF2's tests of this slab with Cl, CO and an adatom, a finer k-mesh than the energies' moved an energy of adsorption by up to 0.01 eV (0.5%), a wider cell (where the site was the same) by 0.01 eV (0.6%), and more held layers by 0.07 eV (3.3%), where the percentages are of those energies' mean size.", "method": "Plane-wave PAW DFT in our DFT code. rev-vdW-DF2 made the structures and vibrations, from starts that learned potentials proposed, and r²SCAN+rVV10, optB88-vdW and RPBE are single points on those structures. optB88-vdW is close kin to rev-vdW-DF2, so their agreement shows little. RPBE has no dispersion, so it binds large fragments too weakly, to the slab and to each other. A star marks what is adsorbed. Energies are electronic, with no zero-point energy unless they say so. PET-MAD ran with D3 dispersion. The slab is Ru64, with its lowest 32 atoms held, in a cell of 1.02 nm² by 25 Å, with a dipole correction. Its k-mesh is 2×2 shifted for structures and 3×3 shifted for energies, which are extrapolated from a Gaussian smearing of 0.2 eV. Each energy had a search for lower electronic states. rev-vdW-DF2's also tested for a magnet, and the other methods have spin only where it found one. In a bond or a structure the slab's atoms are marked (s) and the layer's (l), and z is from the slab's highest atom under the layer alone. Atoms count as bonded within 1.22 times the sum of their covalent radii plus 0.1 Å, and hollows of different stacking aren't told apart. Wavenumbers are with the slab held still, so by the reduced mass the stretch of a bond to one of its atoms is too low, by up to about half where that atom is much the lighter. The layer is held still too, so the stretch of a heavy atom's bond to one of its light atoms can be several times too low. The layer's copies are spectators, and whatever the equation names is added to them. Every structure has that same count, which stay whole on the slab but are arranged anew, and its energy is taken against the layer alone, as its own search arranged it, which needn't be the lowest way. What is added can squeeze the spectators into the rest of a small cell, which can cost more than on a wide face at this coverage. Only a metal atom that is added, bare or in a complex, may bond to spectators, and not if one of its ligands is their like. Any other bond to one counts as another species, and so as another step. Whether such a layer would form, or last at a process's temperature, isn't tested here. Each reactant and product is at its lowest found, in a cell of its own with the whole layer.", "the_layer_alone_in_rev-vdW-DF2": {"copies_by_their_bonds": {"C to 3 Ru": 7, "C to 1 Ru": 3}}, "search": "The learned potential PET-MAD began 18 scans and 40 guesses with the bonds half made, tried tops in 112 further arrangements of the spectators, and refined the lowest. DFT tried 2 of its lowest paths, and a lower one may exist. Moves between sites, of the spectators too, are taken to be faster than the step.", "known_errors": ["Against 15 barriers of small molecules on Ru, Rh, Ir and NiAl, derived from measurements (three are those of functionals that match molecular beams, one of them RPBE), the mean absolute error was 0.41 eV (46% of the mean size) in rev-vdW-DF2, 0.50 (55%) in r²SCAN+rVV10, 0.35 (39%) in optB88-vdW and 0.16 (18%) in RPBE. On average rev-vdW-DF2 put the 7 from the gas 0.56 eV (77%) too low, the 5 splittings on the surface 0.29 eV (31%) too low and the 3 recombinations 0.28 eV (22%) too high. In rev-vdW-DF2, 29 differences between them of over 0.2 eV (0.87 on average) were 58% off, and 86% had the right sign. So rev-vdW-DF2 missed our pass mark (0.2 eV and 25%, with differences under 50% off and 85% right in sign). RPBE met it. Trends between faces are barely tested. No measured case had a halogen, a precursor or a large ligand, or was on Mo or a silicide.", "That check is of clean faces. Among spectators only two values were checked, water's binding among O on Ru and CO's barrier to burning among O on Rh (with 0.44 of a layer, against the measured 0.5), and the mean absolute error was 0.18 eV (20% of the mean size) in rev-vdW-DF2, 0.33 (37%) in r²SCAN+rVV10, 0.18 (21%) in optB88-vdW and 0.27 (30%) in RPBE. These are too few for a pass.", "A lower arrangement may exist. A fragment that is no step's reactant has seldom had such a start.", "It found one for 1 of the 2 that had none.", "In 14 random cases with no spin in the narrower cells, VASP's r²SCAN+rVV10 gave the saddles' heights over their two ends within 0.008 eV of this program's on average (1.0% of their mean size), and 0.04 eV at worst."], "outcome": "On the lowest proposed path DFT couldn't converge this step's saddle, so the barrier is only an estimate, which may be too high or too low. The top is no stationary point: DFT relaxed it with its reacting coordinates held where PET-MAD's path was highest, and with springs on any other bond within the adsorbate that was about to part. ", "top_above_the_reactants_eV": {"clean": {"rev-vdW-DF2": 0.1, "r²SCAN+rVV10": 0.13, "optB88-vdW": 0.11, "RPBE": 0.17}}, "top_above_the_free_molecule_eV": {"clean": {"rev-vdW-DF2": -1.33, "r²SCAN+rVV10": -1.51, "optB88-vdW": -1.28, "RPBE": -0.28}}, "reaction_energy_eV": {"covered": {"rev-vdW-DF2": 0.72, "r²SCAN+rVV10": 0.7, "optB88-vdW": 0.85, "RPBE": 1.43, "range": "0.73 eV, 79% of their mean size (0.15 eV without RPBE)", "signs": "agree"}}, "in_rev-vdW-DF2": {"apart": {"CH3CH2I*": "I to 3 Ru", "CH2CH2I*": "C to 2 Ru; H to 1 Ru; I to 1 Ru", "H*": "H to 3 Ru"}, "at_the_top": {"bonds_to_the_slab_Å": {"C1–Ru(s)": [2.35], "H3–Ru(s)": [1.73, 1.92], "I8–Ru(s)": [2.7, 2.72, 2.86]}, "own_bonds_Å": {"C1–H2": 1.09, "C1–H4": 1.09, "C1–C5": 1.47, "C5–H6": 1.1, "C5–H7": 1.09, "C5–I8": 2.3}, "bader_charge_e": 0.29, "bader_charges_e": {"C1": -0.17, "H2": 0.09, "H3": -0.03, "H4": 0.09, "C5": -0.12, "H6": 0.09, "H7": 0.09, "I8": 0.25}, "work_function_eV": {"the_layer_alone": 6.91, "with_it": 6.07}, "wavenumbers_cm-1": "776i 90 95 120 172 216 254 296 398 546 688 839 966 1038 1089 1113 1217 1386 1413 1556 3007 3037 3093 3114", "to_the_nearest_spectators_Å": ["H2–O(l) 2.16", "H4–O(l) 2.26", "H4–O(l) 2.28"], "structure_Å": "C1 0.00 0.00 2.31; H2 1.03 0.35 2.32; H3 -1.16 -0.28 1.21; H4 -0.66 0.82 2.59; C5 -0.14 -1.10 3.26; H6 0.72 -1.27 3.92; H7 -1.11 -1.19 3.76; I8 -0.07 -3.14 2.20; Ru(s) 0.03 -0.13 -0.04; Ru(s) -2.69 -0.12 0.07; Ru(s) -1.31 -2.50 -0.10; Ru(s) 0.02 -4.84 -0.09; Ru(s) 1.35 -2.48 -0.02; O(l) 2.75 1.60 2.68; O(l) -2.83 1.45 2.72; O(l) -0.02 3.01 2.57"}}, "notes": ["On the clean face, the saddle's mode hardly changes the reacting C–H distance, so it's mainly another motion, such as a turn, a slide or an approach to the slab.", "Past the top further bonds part, to give C2H4* + H* + I*, so the path doesn't end at the equation's products.", "In RPBE the reactant lies above the free molecule at this structure, so barriers and rates from that state mean little there."], "doubts": ["The barrier to getting through the layer from the gas has no estimate here, and may be what limits this step.", "Some of these results are doubtful; see the notes after them."], "notes_on_the_results": {"doubts": ["In rev-vdW-DF2 4 of 5 starts of CH2CH2I* didn't stay as they were. The lowest of those became C2H4* + I*, 0.89 eV below the given state, which may be short-lived.", "Another path has a saddle in rev-vdW-DF2, at +0.84 eV from this top."]}, "run_times": ["a search for a fragment's layers with the learned potential PET-MAD (104 atoms): 2,716 s on 16 vCPUs (AMD EPYC).", "anneals by molecular dynamics, and relaxations with a learned potential, and not DFT (84 atoms): 67 s on one shared H100.", "relaxations with a learned potential, and not DFT (84 atoms): 2 s on one shared H100.", "rev-vdW-DF2 relaxation of a slab in our DFT code, 4 runs (84 atoms): 60 to 220 s each on 16 vCPUs (AMD EPYC, Intel Xeon).", "rev-vdW-DF2 single point on a slab in our DFT code, with a search for lower electronic states, 4 runs (84 to 92 atoms): 28 to 398 s each on 16 vCPUs (AMD EPYC).", "a search for a fragment's poses with the learned potential PET-MAD (72 atoms): 176 s on 16 vCPUs (AMD EPYC).", "a search for a step's saddles with the learned potential PET-MAD, 2 runs (72 to 92 atoms): 587 to 2,366 s each on 16 vCPUs (AMD EPYC, Intel Xeon).", "a search for a fragment's poses among spectators with the learned potential PET-MAD (92 atoms): 357 s on 16 vCPUs (Intel Xeon).", "rev-vdW-DF2 search for a saddle and its ends in our DFT code, with the learned potential PET-MAD choosing the steps (92 atoms): 2,911 s on 16 vCPUs (AMD EPYC).", "r²SCAN+rVV10 single point on a slab in our DFT code, with a search for lower electronic states, 2 runs (84 to 92 atoms): 264 to 639 s each on 16 vCPUs (Intel Xeon).", "optB88-vdW single point on a slab in our DFT code, with a search for lower electronic states, 2 runs (84 to 92 atoms): 106 to 328 s each on 16 vCPUs (Intel Xeon).", "RPBE single point on a slab in our DFT code, with a search for lower electronic states, 2 runs (84 to 92 atoms): 48 to 54 s each on 16 vCPUs (AMD EPYC).", "rev-vdW-DF2 force constants of an adsorbate by finite differences in our DFT code, 2 runs (92 atoms): 534 to 593 s each on 16 vCPUs (Intel Xeon)."]}